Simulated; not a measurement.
{"formula": "Ir3Si7", "space_group": "Im-3m", "property": "surface energy and band edges", "of": {"face": "(1 1 0)", "termination": "half a plane of Si, with IrSi at 0.96 Å beneath it as cut"}, "method": {"name": "r²SCAN on a slab, with HSE06 for the band edges that are marked so", "program": "dft", "known_error": "In our tests on ten faces, ionisation energies were on average 0.4 eV off in HSE06 and 0.8 in r²SCAN, and up to 1.1 and 1.7 too low (MgO), and seven faces' affinities 0.3 and 0.4 eV off on average, and up to 0.9 and 1.2; the surface energy is untested."}, "notes": ["The band edges given are the crystal's own.", "Broken Si–Si bonds may be left dangling, and a face that rebonds can have a far lower energy and other band edges.", "The surface stress is rough: in our test on one face of a metal, it went from 0.8 to 1.9 N/m with the mesh and the thickness.", "The cut leaves half of one plane on each side, and a face that ends in a whole plane can have very different values.", "The cut breaks 16.1 Ir–Si (2.50 Å), 4.0 Ir–Ir (2.71 Å) and 4.0 Si–Si (2.37 Å) bonds per nm², for the two new faces together.", "The slab is bare and stoichiometric. A learned potential (PET-OMat) chose its cut and starting positions, from which r²SCAN relaxed it, with its middle held. A reconstruction may have been missed.", "The values leave out spin–orbit coupling.", "The remaining notes are on the crystal's structure and ground state.", "In an intermetallic compound, boride, carbide or silicide of a transition metal, the gap in r²SCAN can be too wide as well as too narrow."], "caution": "Some of these results are doubtful; see the notes after them.", "values": {"surface_energy_J_per_m2": 1.63, "ionisation_energy_eV": 4.7, "electron_affinity_eV": 4.18, "ionisation_energy_hse06_eV": 4.72, "electron_affinity_hse06_eV": 3.95, "work_function_eV": 4.75, "gap_at_face_eV": 0.0, "tensile_surface_stress_averaged_over_directions_N_per_m": 2.3, "outer_atoms_move_out_from_slab_middle_A": {"Si": -0.18}}, "structure": {"cell": {"a": 8.39}, "sites": [["Ir", "12e", 0.3385, 0, 0], ["Si", "12d", 0.25, 0, 0.5], ["Si", "16f", 0.1684, 0.1684, 0.1684]], "relaxed_in": "r²SCAN", "starting_structure": "a guess, made by putting other elements into another crystal's structure, and relaxing or resizing it with learned potentials", "slab": {"atoms": 120, "thickness_A": 17.8, "surface_cell": {"a": 8.39, "b": 11.86, "gamma": 90.0}}}, "ground_state": {"method": "r²SCAN", "program": "dft", "energy_above_hull_meV_per_atom": 60, "magnetic_order": "none"}, "notes_on_the_results": {"notes": ["The face has states of its own at the Fermi level. Moments or a larger reconstruction could open a gap and lower the energy.", "The band edges in HSE06 rest on its gap for the crystal, of 0.78 eV. In our tests on eight semiconductors of Ru or Ir, HSE06's gaps were 0.3 eV wider than measured on average, and r²SCAN's were the nearer in six.", "HSE06 was run on a mesh that is coarse for a slab with no gap, so its band edges are less sure.", "Another cut of this face gives 1.87 J/m², as the mean of its two sides."]}, "run_times": {"this_property": ["The learned potential PET-OMat, first guess at the structure, which DFT may not use (20 atoms): 7 s on 4 vCPUs (AMD EPYC).", "The learned potential PET-OMat, screening and relaxations of candidate slabs, 3 runs (at most 128 atoms): from 1.8 min (1 face) to 5.0 min (7 faces) on 16 vCPUs (AMD EPYC), summing to 9.2 min.", "r²SCAN single point, 24 runs: from 11 s (100 atoms, 4 k-points, cell with vacuum) to 6.0 min (100 atoms, 40 k-points, cell with vacuum) on 16 vCPUs, summing to 47 min.", "r²SCAN single point, 4 runs: from 26 s (20 atoms, 96 k-points) to 48 s (40 atoms, 9 k-points, cell with vacuum) on 4 vCPUs (Intel Xeon), summing to 2.5 min.", "r²SCAN relaxation in a fixed cell, 15 runs (cell with vacuum): from 16 s (40 atoms, 16 k-points, 6 steps) to 4.7 min (100 atoms, 20 k-points, 8 steps) on 16 vCPUs, summing to 25 min.", "HSE06 single point with band energies (20 atoms, 4×4×4 k-mesh, bands at 2 k-points): 42 s on 16 vCPUs (AMD EPYC).", "r²SCAN single point with band energies (20 atoms, 4×4×4 k-mesh, bands at 1 k-point): 9 s on 4 vCPUs (Intel Xeon).", "HSE06 single point, 5 runs (cell with vacuum): from 93 s (60 atoms, 6 k-points) to 6.6 min (80 atoms, 6 k-points) on 16 vCPUs, summing to 17 min.", "Together these used 27 vCPU-hours.", "These runs were for 6 cuts of its faces together."]}}